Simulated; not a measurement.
{"formula": "TlMn2InCl6", "space_group": "C2/c", "property": "Bader charges", "method": {"name": "r²SCAN+U+rVV10 (U = 1.7 eV on Mn), with Bader's analysis of the density", "program": "our DFT code", "known_error": "In our tests on over 100 crystals, our DFT code's and VASP's mean charges of an element differed by 0.01 e in the median, and by about 0.3 e at most, in perchlorates, where our DFT code's match a calculation with all the electrons."}, "notes": ["A Bader charge is not an oxidation state: in a salt it's usually smaller, and in an alloy it also counts how the atoms share the space.", "Our own script averages the atoms' charges, and gives any maximum of the density on a bond between two like atoms of a non-metal or metalloid to those atoms.", "The values leave out spin–orbit coupling.", "The remaining notes are on the crystal's structure and ground state.", "In our tests on five chlorides and bromides, the gap in r²SCAN with a U was up to 1.5 eV too narrow.", "r²SCAN+U+rVV10 can choose the wrong magnetic order, or give one to a crystal that really has none."], "caution": "The crystal's structure or ground state is in some doubt; see the notes after the results.", "structure": {"cell": {"a": 14.502, "b": 11.121, "c": 7.274, "beta": 103.35}, "sites": [["Tl", "4e", 0, 0.1795, 0.25], ["Mn", "8f", 0.2032, 0.114, 0.748], ["In", "4e", 0, 0.5469, 0.25], ["Cl", "8f", 0.1382, 0.3565, 0.1046], ["Cl", "8f", 0.1368, 0.294, 0.608], ["Cl", "8f", 0.1378, 0.0324, 0.0027]], "relaxed_in": "r²SCAN+U+rVV10 (U = 1.7 eV on Mn)", "starting_structure": "a calculated one from the Alexandria database"}, "values": {"mean_charges_e": {"Tl": 0.76, "Mn": 1.42, "In": 0.8, "Cl": -0.74}, "mean_basin_volumes_Å3": {"Tl": 30.2, "Mn": 14.3, "In": 28.4, "Cl": 32.7}}, "ground_state": {"method": "r²SCAN+U+rVV10", "program": "our DFT code", "energy_above_hull_meV_per_atom": 100, "magnetic_order": "antiferromagnetic"}, "notes_on_the_results": {"notes": ["The remaining notes are on the crystal's structure and ground state.", "The crystal's relaxation moved far from the starting structure."]}, "run_times": {"this_property": ["Our DFT code, r²SCAN+U+rVV10 single point with Bader charges (20 atoms, 64 k-points, spin-polarised): 82 s on 16 vCPUs (Intel Xeon)."]}}